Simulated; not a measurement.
{"formula": "CsRbFeBr4", "space_group": "P-1", "property": "magnetic ground state among collinear orders", "method": {"name": "r²SCAN+U+rVV10 (U = 2.5 eV on Fe)", "program": "dft", "known_error": "On oxides and halides with a U in our tests, it told rightly whether a magnet has a net moment or is an antiferromagnet in 158 of 184, missed measured ordered moments by 0.3 μB on average, and gave an order to 10 of 11 that really have none. Its competing phases and elements may have used any of our builds. Put on one zero, their energies agreed within 0.13 meV per atom in nine of ten, but about one magnetic run in fifty ended in another state."}, "notes": ["The moments are spins alone, and a site's is that within a sphere whose radius is about 0.4 of its atom's shortest bond.", "A label such as Br1 counts that element's sites, in the structure's order.", "In our tests on five chlorides and bromides, the gap in r²SCAN with a U was up to 1.5 eV too narrow.", "With a U, an order of the d orbitals can distort a crystal far more than it really does."], "caution": "Some of these results are doubtful; see the notes after them.", "values": {"magnetic_order": "antiferromagnetic", "kind_of_order_is_decided_in_this_method": true, "net_moment_μB_per_formula_unit": 0.0, "site_moments_μB": {"Fe": [3.52, -3.52], "Br1": [0.03, -0.03], "Br2": [0.04, -0.04], "Br4": [0.04, -0.04], "Br3": [0.03, -0.03]}, "list_of_orders": [{"order": "the ground state's order (spins opposed in none of the Fe–Fe pairs at 6.25 Å, all at 6.29 Å, none at 6.56 Å and all at 6.86 Å)", "energy_meV_per_magnetic_atom": -1.0}, {"order": "spins opposed in all of the Fe–Fe pairs at 6.25 Å, none at 6.29 Å, none at 6.56 Å and none at 6.86 Å", "energy_meV_per_magnetic_atom": -1.0}, {"order": "spins opposed in none of the Fe–Fe pairs at 6.25 Å, all at 6.29 Å, all at 6.56 Å and all at 6.86 Å", "energy_meV_per_magnetic_atom": -1.0}, {"order": "spins opposed in all of the Fe–Fe pairs at 6.25 Å, none at 6.29 Å, all at 6.56 Å and none at 6.86 Å", "energy_meV_per_magnetic_atom": -1.0}, {"order": "parallel spins", "energy_meV_per_magnetic_atom": 0}]}, "structure": {"cell": {"a": 6.861, "b": 7.57, "c": 10.039, "alpha": 90.29, "beta": 106.86, "gamma": 90.38}, "sites": [["Cs", "2i", 0.2339, 0.2484, 0.4049], ["Rb", "2i", 0.3349, 0.7447, 0.0312], ["Fe", "2i", 0.1051, 0.247, 0.7818], ["Br", "2i", 0.1845, 0.2493, 0.0391], ["Br", "2i", 0.2523, 0.7472, 0.3515], ["Br", "2i", 0.272, 0.5101, 0.7227], ["Br", "2i", 0.2788, 0.988, 0.728]], "relaxed_in": "r²SCAN+U+rVV10 (U = 2.5 eV on Fe)", "starting_structure": "a calculated one from the Alexandria database"}, "ground_state": {"method": "r²SCAN+U+rVV10", "program": "dft", "energy_above_hull_meV_per_atom": 21}, "notes_on_the_results": {"notes": ["By their coarse meshes of k-points, the list's energies can be several meV off.", "The crystal's relaxation began in space group P2_1/m with 14 atoms in the primitive cell, and didn't keep that symmetry.", "Spins are parallel out to 6.25 Å, and opposed in all of the Fe–Fe pairs at 6.29 Å and in none at 6.56 Å. The spins form (−1 1 2) layers 1.6 to 2.3 Å apart, two up and two down. With its spins parallel, the net moment is 4.00 μB per formula unit, which counts the spin outside the spheres too.", "This is the lowest state found from 22 collinear starts. The list's distances and energies, per Fe, are from rougher runs with fewer k-points, on the structure relaxed from parallel spins. With the full k-points, and relaxed only where that promised a gain, this state lies 1.0 meV per Fe below parallel spins. Relaxing this order promised next to no gain, so its structure is the one to which the parallel start relaxed. The list leaves out further states, from −0.9 up.", "The electrons with a U may settle in several states, and this is the lowest that a search found in this cell. The orbitals with a U have less symmetry than the starting structure, and the atoms were free to follow. A run that starts from free atoms' orbitals, with high parallel spins, ends instead in another insulating state. That lies 3 meV per atom above the lowest state that a search of the orbitals finds, with both on a starting guess that a learned potential had relaxed and DFT hadn't."]}}